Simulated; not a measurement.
{"formula": "BaPbO3", "space_group": "Imma", "property": "phonon spectrum", "method": {"name": "harmonic phonons by finite displacements in r²SCAN", "program": "Our DFT code for the forces and phonopy 4.13 for the dynamical matrices, with our own scripts for the force constants, their interpolation and the sums", "known_error": "In our tests of r²SCAN, 11 of 136 crystals with a measured structure had an imaginary mode, and in 7 crystals whose lowest mode was at 20i to 73i cm⁻¹, VASP's lay within 9 cm⁻¹ of it. Those tests had phonopy's usual interpolation, and not this one, which hasn't been tested against measurement. It's least sure for the softest sound waves, which it can make too stiff or too soft, above all in layers, chains or molecules."}, "notes": ["The force constants are from frozen waves at 5 distinct wavevectors, on a superlattice that is at least 12 Å across. The softest waves were calculated again with more k-points.", "The zone's boundary is listed only where a wave doubles the cell.", "A negative frequency is an imaginary one.", "Wavevectors q are in the reciprocal axes of the conventional cell. After ≡ comes the shortest equivalent one.", "The vibrations are calculated without spin–orbit coupling, which can shift them with such heavy atoms."], "caution": "Some of these results are doubtful; see the notes after them.", "structure": {"cell": {"a": 6.047, "b": 8.537, "c": 6.118}, "sites": [["Ba", "4e", 0, 0.25, 0.4953], ["Pb", "4a", 0, 0, 0], ["O", "4e", 0, 0.25, 0.9352], ["O", "8g", 0.25, 0.036, 0.25]], "relaxed_in": "r²SCAN", "starting_structure": "a measured one from the Crystallography Open Database"}, "values": {"has_imaginary_modes": true, "most_imaginary_frequency_cm-1": -33, "most_imaginary_at": "q = (0, 0, 1) ≡ (0, 1, 0)", "highest_frequency_cm-1": 626, "optical_frequencies_at_gamma_cm-1": [62, 64, 94, 104, 107, 109, 113, 117, 143, 168, 172, 173, 179, 187, 200, 203, 208, 264, 275, 287, 313, 318, 326, 512, 524, 533, 617], "frequencies_at_zone_boundary_cm-1": {"q = (0, 0, 1) ≡ (0, 1, 0)": [-33, 62, 71, 85, 89, 90, 90, 98, 105, 116, 143, 146, 154, 188, 197, 208, 220, 223, 233, 233, 268, 297, 319, 339, 349, 515, 523, 530, 569, 605], "q = (1/2, 1/2, 0)": [51, 51, 76, 76, 89, 89, 121, 121, 137, 137, 140, 140, 164, 164, 173, 173, 207, 207, 244, 244, 280, 280, 322, 322, 460, 460, 470, 470, 612, 612], "q = (0, 1/2, 1/2)": [54, 54, 64, 74, 85, 85, 98, 119, 123, 140, 140, 144, 145, 146, 167, 177, 211, 212, 240, 240, 257, 270, 348, 356, 448, 452, 465, 466, 614, 615], "q = (1/2, 0, 1/2)": [67, 70, 75, 79, 79, 86, 87, 89, 98, 136, 151, 164, 168, 179, 205, 206, 211, 222, 239, 242, 242, 261, 323, 347, 352, 523, 527, 527, 575, 602]}, "dispersion_cm-1": {"(ζ, 0, 0)": {"ζ = 0": [0, 0, 0, 62, 64, 94, 104, 107, 109, 113, 117, 143, 168, 172, 173, 179, 187, 200, 203, 208, 264, 275, 287, 313, 318, 326, 512, 524, 533, 617], "ζ = 1/2*": [52, 60, 77, 77, 89, 89, 103, 122, 125, 131, 149, 153, 164, 174, 181, 193, 203, 210, 217, 262, 269, 288, 314, 322, 401, 454, 478, 525, 583, 621], "ζ = 1": [-33, 62, 71, 85, 89, 90, 90, 98, 105, 116, 143, 146, 154, 188, 197, 208, 220, 223, 233, 233, 268, 297, 319, 339, 349, 515, 523, 530, 569, 605]}, "(0, ζ, 0)": {"ζ = 0": [0, 0, 0, 62, 64, 94, 104, 107, 109, 113, 117, 143, 168, 172, 173, 179, 187, 200, 203, 208, 264, 275, 287, 313, 318, 326, 512, 524, 533, 617], "ζ = 1/2*": [-18, 51, 70, 79, 80, 90, 100, 108, 109, 114, 129, 139, 148, 184, 184, 191, 206, 207, 215, 264, 267, 280, 314, 322, 324, 425, 515, 533, 545, 624], "ζ = 1": [-33, 62, 71, 85, 89, 90, 90, 98, 105, 116, 143, 146, 154, 188, 197, 208, 220, 223, 233, 233, 268, 297, 319, 339, 349, 515, 523, 530, 569, 605]}, "(0, 0, ζ)": {"ζ = 0": [0, 0, 0, 62, 64, 94, 104, 107, 109, 113, 117, 143, 168, 172, 173, 179, 187, 200, 203, 208, 264, 275, 287, 313, 318, 326, 512, 524, 533, 617], "ζ = 1/2*": [40, 64, 69, 74, 81, 88, 97, 112, 121, 124, 133, 151, 153, 160, 172, 189, 208, 219, 220, 257, 266, 267, 333, 358, 406, 439, 459, 527, 588, 622], "ζ = 1": [-33, 62, 71, 85, 89, 90, 90, 98, 105, 116, 143, 146, 154, 188, 197, 208, 220, 223, 233, 233, 268, 297, 319, 339, 349, 515, 523, 530, 569, 605]}}, "density_of_states": {"bin_width_cm-1": 40, "percent_of_modes": [1, 13, 15, 13, 10, 12, 8, 3, 6, 1, 2, 2, 4, 3, 2, 4], "percent_imaginary": 0.1}, "mean_frequency_cm-1": null, "zero_point_energy_meV_per_atom": null, "vibrational_entropy_J_per_K_mol_atoms": null, "isochoric_heat_capacity_J_per_K_mol_atoms": null}, "ground_state": {"method": "r²SCAN", "program": "our DFT code", "energy_above_hull_meV_per_atom": 0, "magnetic_order": "none"}, "notes_on_the_results": {"notes": ["For the interpolation, each force constant is shared among its pair's periodic images, with weights that fall as the seventh power of their distance, and the shares are then adjusted to meet Born and Huang's conditions of rotational invariance and zero stress. That leaves the modes at the superlattice's own wavevectors as they were calculated.", "With so small a gap the electrons are smeared by 0.15 eV, as a metal's are, which can put some of them across it.", "The band gap in r²SCAN is too small for Born charges, so the LO–TO splitting is left out near Γ, and the top of each band of modes may be too low. So may the highest frequency, and any gap between the bands may be too wide or not be real.", "There are imaginary modes at 1 of the 5 wavevectors that were calculated. The lowest calculated mode is 33i cm⁻¹ at the zone-boundary point q = (0, 0, 1) ≡ (0, 1, 0). It has 53% of its kinetic energy on O and 47% on Ba. O moves furthest. So the crystal would distort at 0 K, unless zero-point motion prevents it. Heat can make such a structure stable, which harmonic phonons can't show.", "The sums over the modes don't count as values, since they need every mode to be real. With every imaginary mode taken as a real one of the same size, the sums over the zone give a mean frequency of 234 cm⁻¹, a zero-point energy of 43.5 meV per atom, and at 298 K an entropy of 29.5 and a heat capacity of 21.8 J/(K·mol of atoms).", "The dispersion's lines are in the reciprocal axes of the conventional cell, and run from Γ up to the wave that doubles the primitive cell. A point with * is interpolated, which is least sure for the lowest branches, and can make a real mode imaginary, or an imaginary one real. Without the LO–TO splitting, its longitudinal modes may be too low at ζ = 0, and any interpolated point is less sure.", "The remaining notes are on the crystal's structure and ground state.", "In r²SCAN, a gap as narrow as this crystal's is often half the real one, or less."]}, "run_times": {"this_property": ["Our DFT code, r²SCAN single point (10 atoms, 384 k-points): 22 s on 4 vCPUs (AMD EPYC).", "Our DFT code, r²SCAN single point, 52 runs: from 12 s (10 atoms, 384 k-points) to 69 s (20 atoms, 500 k-points) on 16 vCPUs (AMD EPYC), summing to 24 min.", "phonopy, phonon spectrum and thermal properties from given force constants (10 atoms): 3 s on 4 vCPUs (AMD EPYC).", "phonopy, phonon spectrum and thermal properties from given force constants (10 atoms): 3 s on 1 vCPU (Intel Xeon).", "phonopy, phonon density of states from given force constants (10 atoms): 1 s on 1 vCPU (Intel Xeon).", "phonopy, phonon dispersion from given force constants (10 atoms): 1 s on 1 vCPU (Intel Xeon).", "Together these used 6.3 vCPU-hours."]}}